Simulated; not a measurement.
{"formula": "BaMg2Ag2Ga2", "space_group": "R-3m", "property": "Bader charges", "method": {"name": "r²SCAN, with Bader's analysis of the density", "program": "our DFT code", "known_error": "In our tests on over 100 crystals, our DFT code's and VASP's mean charges of an element differed by 0.01 e in the median, and by about 0.3 e at most, in perchlorates, where our DFT code's match a calculation with all the electrons."}, "notes": ["A Bader charge is not an oxidation state: in a salt it's usually smaller, and in an alloy it also counts how the atoms share the space.", "Our own script averages the atoms' charges, and gives any maximum of the density on a bond between two like atoms of a non-metal or metalloid to those atoms.", "Electrons between the atoms, as in an electride, count as an atom's unless the density has a maximum there."], "structure": {"cell": {"a": 4.565, "c": 27.107}, "sites": [["Ba", "3a", 0, 0, 0], ["Mg", "6c", 0, 0, 0.1394], ["Ag", "6c", 0, 0, 0.4407], ["Ga", "6c", 0, 0, 0.2477]], "relaxed_in": "r²SCAN", "starting_structure": "a calculated one from the Alexandria database"}, "values": {"mean_charges_e": {"Ba": 1.24, "Mg": 1.49, "Ag": -1.1, "Ga": -1.01}, "mean_basin_volumes_Å3": {"Ba": 30.6, "Mg": 7.1, "Ag": 28.8, "Ga": 30.3}}, "ground_state": {"method": "r²SCAN", "program": "our DFT code", "energy_above_hull_meV_per_atom": 80, "magnetic_order": "none"}, "run_times": {"this_property": ["Our DFT code, r²SCAN single point with Bader charges (7 atoms, 578 k-points): 20 s on 4 vCPUs (AMD EPYC)."]}}